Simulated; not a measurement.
{"formula": "NaCuZrCl6", "space_group": "P-31c", "property": "effective masses", "method": {"name": "r²SCAN+rVV10 without spin–orbit coupling or phonons, as the bare bands' conductivity masses, averaged over each edge's carriers at 300 K", "program": "The DFT code and BoltzTraP2 26.3.1"}, "notes": ["A carrier's mass is the harmonic mean over directions.", "The distance to the next band is the least at one k-point, among the states within 0.1 eV of the edge.", "A density-of-states mass gives the effective density of states at 300 K, and can lie under the conductivity mass where a band isn't parabolic.", "Values are capped at 50 mₑ. A heavier mass is only rough, and the interpolation's noise can make it far too light.", "Coordinates of k are in the reciprocal axes of the conventional cell.", "The remaining notes are on the crystal's structure and ground state.", "r²SCAN binds monovalent Cu in halides too weakly against divalent Cu and the metal, by 0.3 to 0.5 eV for each Cu atom in our tests against measurement. So it makes the real CuCl, CuBr and CuI unstable, and halides with less Cu too stable.", "r²SCAN+rVV10 puts Cu's and Ag's filled d levels too high, so such a compound's gap is typically 1 to 2 eV too narrow, and can close."], "caution": "Some of these results are doubtful; see the notes after them.", "structure": {"cell": {"a": 6.343, "c": 12.128}, "sites": [["Na", "2b", 0, 0, 0], ["Cu", "2c", "1/3", "2/3", 0.25], ["Zr", "2d", "2/3", "1/3", 0.25], ["Cl", "12i", 0.0044, 0.3564, 0.6326]], "relaxed_in": "r²SCAN+rVV10", "starting_structure": "a calculated one from the Alexandria database"}, "values": {"electron_mass_mₑ": 9.3, "electron_masses_by_direction_mₑ": {"in the ab plane": 6.5, "along c": "over 50"}, "electron_density_of_states_mass_mₑ": 17, "effective_density_of_conduction_states_at_300_K_per_cm3": 1.7e+21, "conduction_bottom_at": "M", "distance_to_the_next_conduction_band_eV": 0.0, "hole_mass_mₑ": "over 50", "hole_masses_by_direction_mₑ": {"in the ab plane": "over 50", "along c": "over 50"}, "hole_density_of_states_mass_mₑ": 39, "effective_density_of_valence_states_at_300_K_per_cm3": 6e+21, "valence_top_at": "near k = (0.17, 0.17, 0.33)", "distance_to_the_next_valence_band_eV": 0.0}, "ground_state": {"method": "r²SCAN+rVV10", "program": "dft", "energy_above_hull_meV_per_atom": 30, "magnetic_order": "none"}, "notes_on_the_results": {"notes": ["Electrons, whose edge lies at M: 6.54 mₑ in the ab plane and 65 along c, with a harmonic mean of 9.34. Their density-of-states mass, with all bands and valleys, is 16.6 mₑ. At the edge's own wavevector, the next band lies 0.02 eV higher. Among the states within 0.1 eV of the edge, that vertical distance falls to zero.", "Holes, whose edge lies at a point near k = (0.17, 0.17, 0.33): 53 mₑ in the ab plane and 59 along c, with a harmonic mean of 55. Their density-of-states mass, with all bands and valleys, is 38.6 mₑ. At the edge's own wavevector, the next band lies 0.04 eV lower. Among the states within 0.1 eV of the edge, that vertical distance falls to zero.", "HSE06 puts the valence top at Γ, so the holes' masses may differ from these.", "With spin–orbit coupling the valence top is at Γ, so the holes' masses may differ from these.", "The gap of these bands, 1.29 eV, is well under HSE06's with spin–orbit coupling, 2.68, so their edges may be other states than the real ones, or have other shapes."], "on_the_method": {"known_error": "We have no test on bands as narrow as its electrons' and holes', whose masses depend strongly on the functional, and whose real carriers often hop as small polarons."}}, "run_times": {"this_property": ["r²SCAN+rVV10 single point with band energies, 4 runs (18 atoms, 32 k-points): from 7 s (bands at 28 k-points) to 44 s (bands at 320 k-points) on 16 vCPUs (Intel Xeon), summing to 1.9 min.", "r²SCAN+rVV10 single point with band energies (18 atoms, 32 k-points, bands at 1 k-point): 20 s on 4 vCPUs (Intel Xeon).", "BoltzTraP2, band interpolation and Boltzmann transport (18 atoms, 10 bands, 125 irreducible k-points): 5 s on 4 vCPUs (Intel Xeon).", "Together these used 32 vCPU-minutes."]}}